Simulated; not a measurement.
{"formula": "KRhSnO4", "space_group": "Imma", "property": "relaxed structure and formation energy", "method": {"name": "r²SCAN", "program": "dft", "known_error": "On oxides and halides in our tests, it missed measured formation enthalpies by 0.07 eV per atom and volumes by 1% on average. Its competing phases and elements may have used any of our builds. Put on one zero, their energies agreed within 0.13 meV per atom in nine of ten, but about one magnetic run in fifty ended in another state."}, "notes": ["A learned potential took the relaxation's first steps, and DFT finished it. No distortion of lower symmetry was looked for, except any that an order of spins or orbitals brings, so the crystal may be unstable against one.", "The values with spin–orbit coupling rest on a further run, with no atom moved. All the others leave it out.", "The hull is built from a list of measured and predicted phases of these elements, in the same method. Most of those were relaxed by a learned potential and then loosely by DFT, which in a few left the potential's cell as it was.", "In our tests the cohesive energies of 22 transition metals missed by 0.4 eV per atom on average, and a compound carries its elements' errors in proportion.", "A label such as O1 counts that element's sites, in the structure's order.", "The formation energy is relative to bcc K, fcc Rh, grey Sn and O₂ molecules.", "Our list of phases has no other structure of this formula, so none was compared.", "In our tests on compounds of Rh, Ir, Pd, Pt or Au with oxygen or a halogen, the gap in r²SCAN was typically 30 to 50% narrower than HSE06's, which may itself be too wide."], "structure": {"cell": {"a": 6.608, "b": 6.543, "c": 9.057}, "sites": [["K", "4e", 0, 0.25, 0.625], ["Rh", "4c", 0.25, 0.25, 0.25], ["Sn", "4a", 0, 0, 0], ["O", "8h", 0, 0.0559, 0.2276], ["O", "8i", 0.2026, 0.25, 0.0213]], "relaxed_in": "r²SCAN", "before_relaxation": {"source": "a guess, made by putting other elements into a structure that a learned potential had relaxed, and scaling its cell", "space_group": "Imma", "cell": {"a": 6.549, "b": 6.591, "c": 9.185}, "sites": [["K", "4e", 0, 0.25, 0.625], ["Rh", "4c", 0.25, 0.25, 0.25], ["Sn", "4a", 0, 0, 0], ["O", "8h", 0, 0.0433, 0.2337], ["O", "8i", 0.2189, 0.25, 0.0185]]}}, "values": {"formation_energy_eV_per_atom": -1.426, "energy_above_hull_meV_per_atom": 135, "cohesive_energy_eV_per_atom": 4.41, "band_gap_eV": 1.64, "gap_is_direct": false, "least_direct_gap_eV": 1.71, "density_g_per_cm3": 5.51, "volume_Å3_per_atom": 13.99, "magnetic_order": "none", "formation_energy_with_spin_orbit_eV_per_atom": -1.425, "band_gap_with_spin_orbit_eV": 1.63, "least_direct_gap_with_spin_orbit_eV": 1.68, "dimensions_of_bonding": 3, "is_polar": false, "nearest_neighbours_Å": {"Rh–O": 2.09, "Sn–O": 2.09, "K–O": 2.37}, "neighbours": {"K": "4 O (2 at 2.37 and 2 at 2.41 Å) [KO₄ tetrahedron]", "Rh": "6 O (4 at 2.09 and 2 at 2.10 Å) [RhO₆ octahedron, angles 75 to 105°]", "Sn": "6 O (2 at 2.09 and 4 at 2.12 Å) [SnO₆ octahedron, angles 77 to 103°]", "O1": "1 Sn at 2.09 Å, 2 Rh at 2.09 Å and 1 K at 2.41 Å", "O2": "1 Rh at 2.10 Å, 2 Sn at 2.12 Å and 1 K at 2.37 Å"}, "shortest_distances_of_other_pairs_Å": {"Rh–Sn": 3.25, "Sn–Sn": 3.27, "Rh–Rh": 3.3, "K–Sn": 3.77, "K–Rh": 3.78, "K–K": 3.98}, "lowest_mixture_of_other_formulas": [{"formula": "K2Rh2SnO6", "space_group": "C2/m", "share_of_atoms": 0.786, "formation_energy_eV_per_atom": -1.478, "structure_is_from": "Alexandria"}, {"formula": "SnO2", "space_group": "P4_2/mnm", "share_of_atoms": 0.214, "formation_energy_eV_per_atom": -1.869, "structure_is_from": "the Materials Project"}], "energy_above_that_mixture_meV_per_atom": 135}, "notes_on_the_results": {"notes": ["Through its 6 O, Rh shares edges with 2 Rh and 4 Sn. Through its 6 O, Sn shares edges with 4 Rh and 2 Sn. That count leaves out K.", "No moments survive from a start with parallel spins.", "The band gap is indirect, from a point near k = (0.24, 0.5, 0.5) to the zone-boundary point k = (0, 0, 1). The least direct gap lies at the zone-boundary point k = (0, 0, 1). Here k is in the reciprocal axes of the conventional cell."]}, "run_times": {"relaxation_and_ground_state": ["The learned potential PET-MAD, first guess at the structure, which DFT may not use (14 atoms): 11 s on 4 vCPUs (AMD EPYC).", "r²SCAN single point, 3 runs (14 atoms): from 6 s (3×3×3 k-mesh) to 21 s (192 k-points) on 4 vCPUs (Intel Xeon), summing to 40 s.", "r²SCAN relaxation (14 atoms, 48 k-points, 5 steps): 13 s on 4 vCPUs (Intel Xeon).", "r²SCAN single point with band energies, 2 runs (14 atoms, 48 k-points): 11 s (bands at 13 k-points) and 19 s (bands at 77 k-points) on 4 vCPUs (Intel Xeon).", "r²SCAN+SOC single point with band energies (14 atoms, 3×3×3 k-mesh, bands at 10 k-points): 8 s on 16 vCPUs (Intel Xeon).", "Together these used 8.4 vCPU-minutes."]}}